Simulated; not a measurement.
{"formula": "YNbRu2", "space_group": "Fm-3m", "property": "plasma frequency and Fermi velocity", "method": {"name": "r²SCAN", "program": "The DFT code and BoltzTraP2 26.3.1", "known_error": "In our tests on 28 metals, its plasma frequencies missed the measured ones by 13% in the median and were mostly too high, most of all in the magnets Fe and FeSn, at 1.7 and 2.6 times the measured."}, "notes": ["BoltzTraP2 interpolated the bands from 624 irreducible k-points. The sums over the Fermi surface are at 300 K, without spin–orbit coupling. The plasma frequency is Drude's, unscreened. All electrons are taken to have one mean free path λ, which isn't calculated. Correlations that make electrons heavier are left out."], "structure": {"cell": {"a": 6.522}, "sites": [["Y", "4a", 0, 0, 0], ["Nb", "4b", 0.5, 0.5, 0.5], ["Ru", "8c", 0.25, 0.25, 0.25]], "relaxed_in": "r²SCAN", "starting_structure": "a calculated one from the Open Quantum Materials Database"}, "values": {"plasma_frequency_eV": 2.63, "rms_fermi_velocity_1e5_m_per_s": 5.29, "resistivity_times_mean_free_path_1e-16_ohm_m2": 38.9}, "ground_state": {"method": "r²SCAN", "program": "dft", "energy_above_hull_meV_per_atom": 68, "magnetic_order": "none"}, "notes_on_the_results": {"notes": ["On their own k-mesh, these sums have 0.16 states per eV and atom at the Fermi level.", "The remaining notes are on the crystal's structure and ground state.", "The crystal lies 68 meV per atom above another structure of this formula, one from OQMD in space group P4/mmm."]}, "run_times": {"this_property": ["r²SCAN single point with band energies, 7 runs (4 atoms, 9×9×9 k-mesh): from 7 s (bands at 45 k-points) to 13 s (bands at 624 k-points) on 4 vCPUs (Intel Xeon), summing to 73 s.", "BoltzTraP2, band interpolation and Boltzmann transport, 4 runs (4 atoms, 4 bands): from 7 s (45 irreducible k-points) to 14 s (624 irreducible k-points) on 4 vCPUs (AMD EPYC), summing to 41 s.", "Together these used 7.6 vCPU-minutes."]}}